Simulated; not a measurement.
{"step": "TiHCl3* → TiCl3* + H*", "face": "γ-TiAl(110)", "about": "Part of a network of reactions for the thermal atomic layer deposition of TiAl on itself. The slab was cut from the crystal at rev-vdW-DF2's lattice (a = 2.808, c = 4.064 Å), and is 8.4 Å thick, with its lowest 57% of atoms held and Al outermost. Its indices are those of the usual four-atom cell, whose a is √2 times that one. In rev-vdW-DF2 it had the lowest surface energy, by only 1 to 3%, of 8 endings of 5 low-index faces that aren't polar, each in its smallest cell, at chemical potentials midway between those of the film's equilibria with its two neighbouring solids. In rev-vdW-DF2's tests of this slab with Cl, CO and an adatom, a finer k-mesh than the energies' moved an energy of adsorption by up to 0.02 eV (1.3%), a wider cell (where the site was the same) by 0.02 eV (1.4%), and more held layers by 0.09 eV (6.0%), where the percentages are of those energies' mean size. The film is taken to be this form of the crystal, though it may grow in another, or be amorphous. The clean slab has no moment in rev-vdW-DF2, but r²SCAN+rVV10 has a magnetic state that is 5 meV an atom lower, which isn't used.", "method": "Plane-wave PAW DFT in our DFT code. rev-vdW-DF2 made the structures and vibrations, from starts that learned potentials proposed, and r²SCAN+rVV10, optB88-vdW and RPBE are single points on those structures. optB88-vdW is close kin to rev-vdW-DF2, so their agreement shows little, and RPBE has no dispersion, so it binds large fragments too weakly. A star marks what is adsorbed. Each fragment is alone in its cell on a clean face, where a film that grows is crowded and rough. Energies are electronic, with no zero-point energy unless they say so. The slab is Al48Ti36, with its lowest 48 atoms held, in a cell of 1.37 nm² by 25 Å, with a dipole correction. Its k-mesh is 2×2 shifted for structures and 3×3 for energies, which are extrapolated from a Gaussian smearing of 0.2 eV. Each energy had a search for lower electronic states. rev-vdW-DF2's also tested for a magnet, and the other methods have spin only where it found one. Wavenumbers are with the slab held still, so by the reduced mass the stretch of a bond to one of its atoms is too low, by up to about half where that atom is much the lighter. Reactants and products are each at their lowest found, and apart, from runs that aren't among those timed here. Atoms count as bonded within 1.22 times the sum of their covalent radii plus 0.1 Å, and hollows of different stacking aren't told apart.", "search": "The learned potential PET-MAD began 18 scans and 40 guesses with the bonds half made, and refined the lowest, which it also tried at 24 other places. Another learned potential climbed from 32 copies of the lowest tops. DFT tried 4 of the lowest paths, and a lower one may exist. Moves between sites and conformers are taken to be faster than the step. One calculator jumped between all these structures, which is the likely cause of any warning on its trajectory's energy.", "known_errors": ["Against 15 barriers of small molecules on Ru, Rh, Ir and NiAl, derived from measurements (three are those of functionals that match molecular beams, one of them RPBE), the mean absolute error was 0.41 eV (46% of the mean size) in rev-vdW-DF2, 0.50 (55%) in r²SCAN+rVV10, 0.35 (39%) in optB88-vdW and 0.16 (18%) in RPBE. On average rev-vdW-DF2 put the 7 from the gas 0.56 eV (77%) too low, the 5 splittings on the surface 0.29 eV (31%) too low and the 3 recombinations 0.28 eV (22%) too high. In rev-vdW-DF2, 29 differences between them of over 0.2 eV (0.87 on average) were 58% off, and 86% had the right sign. So rev-vdW-DF2 missed our pass mark (0.2 eV and 25%, with differences under 50% off and 85% right in sign). RPBE met it. Trends between faces are barely tested. No measured case had a halogen, a precursor or a large ligand, or was on Mo or a silicide.", "In all 26 whole reactions that were checked against tabulated enthalpies (of metal halides, carbonyls and RuO₄), all four methods put the way from the gaseous precursor to the film too far uphill, by a mean 1.6 to 1.9 eV a molecule (47% to 57% of the mean size). Their spread doesn't show this error, and how it's shared among the steps is unknown.", "A random 162 steps were searched again on PET-MAD alone, about three times as hard and from another seed. In rev-vdW-DF2 its top was over 0.1 eV lower (about 14% of a typical barrier) in 24, and that much higher in 11. Only 10 of the lower ones were converged saddles that lead to the products, and those were at most 0.5 eV lower.", "As a test of the program alone, VASP made r²SCAN+rVV10 single points on the same structures for 1099 steps of smaller fragments without spin. Its barriers differed from our DFT code's by a mean 0.004 eV (0.6% of their mean size), and by at most 0.03."], "outcome": "The top is a saddle that was converged on DFT's forces, with a negative curvature along its mode. DFT relaxations from its two sides gave the structures before and after it. Those could stop at 0.05 eV/Å, so either may be a shelf and no true minimum.", "top_above_the_reactants_eV": {"rev-vdW-DF2": 0.54, "r²SCAN+rVV10": 0.6, "optB88-vdW": 0.59, "RPBE": 0.59, "range": "0.06 eV, 10% of their mean size (0.06 eV without RPBE)"}, "reaction_energy_eV": {"rev-vdW-DF2": -0.01, "r²SCAN+rVV10": 0.01, "optB88-vdW": 0.02, "RPBE": -0.02, "range": "0.04 eV, of values near zero (0.03 eV without RPBE)", "signs": "too near zero to tell"}, "rates": {"about": "By transition-state theory, at kT/h over the highest in free energy of the top and the two sides, with no tunnelling, diffusion or count of equivalent paths. Where two fragments meet, a constant is per site, and is to be multiplied by both coverages. The adsorbate's atoms vibrate harmonically on a rigid slab, with imaginary modes and those under 50 cm⁻¹ raised to that, which understates the entropy of what is loosely bound.", "°C": [200, 300, 400], "forward": {"rev-vdW-DF2_zero_point_change_to_the_top_eV": -0.07, "rev-vdW-DF2_prefactor_over_the_top_at_300_°C_per_s": "3.2e+13", "log10_rate_constant_per_s": {"rev-vdW-DF2": [8.5, 9.4, 10.1], "r²SCAN+rVV10": [7.9, 8.9, 9.7], "optB88-vdW": [8.0, 9.0, 9.7], "RPBE": [7.9, 8.9, 9.7], "range": [0.6, 0.5, 0.4], "range_without_RPBE": [0.6, 0.5, 0.4]}}, "backward": {"rev-vdW-DF2_zero_point_change_to_the_top_eV": -0.05, "rev-vdW-DF2_prefactor_over_the_top_at_300_°C_per_s": "9.3e+12", "log10_rate_constant_per_s": {"rev-vdW-DF2": [7.5, 8.5, 9.2], "r²SCAN+rVV10": [7.1, 8.2, 8.9], "optB88-vdW": [7.4, 8.4, 9.2], "RPBE": [6.9, 8.0, 8.8], "range": [0.6, 0.5, 0.4], "range_without_RPBE": [0.4, 0.3, 0.3]}}}, "in_rev-vdW-DF2": {"apart": {"TiHCl3*": "Ti to 4 Al and 1 Ti; Cl to 1 Al (×3); H to 1 Al", "TiCl3*": "Ti to 4 Al and 1 Ti; Cl to 1 Al (×3)", "H*": "H to 1 Al and 2 Ti"}, "along_the_path": {"before": {"eV_against_the_top_on_the_structures_mesh": -0.39, "parting_Ti1–H5_Å": 2.03, "bonded": "Ti to 4 Al and 1 Ti; Cl to 1 Al (×3); H to 1 Al and 2 Ti"}, "top": {"eV_against_the_top_on_the_structures_mesh": 0.0, "parting_Ti1–H5_Å": 2.41, "bonded": "Ti to 4 Al and 1 Ti; Cl to 1 Al (×3); H to 1 Al and 1 Ti"}, "after": {"eV_against_the_top_on_the_structures_mesh": -0.17, "parting_Ti1–H5_Å": 3.25, "bonded": "Ti to 4 Al and 1 Ti; Cl to 1 Al (×3); H to 2 Al and 1 Ti"}}, "at_the_top": {"bonds_to_the_slab_Å": {"Ti1–Ti(s)": [2.67], "Ti1–Al(s)": [2.78, 2.86, 2.92, 3.08], "Cl2–Al(s)": [2.39], "Cl3–Al(s)": [2.41], "Cl4–Al(s)": [2.48], "H5–Ti(s)": [1.86], "H5–Al(s)": [1.89]}, "own_bonds_Å": {"Ti1–Cl2": 2.41, "Ti1–Cl3": 2.4, "Ti1–Cl4": 2.37}, "bader_charge_e": -1.79, "bader_charges_e": {"Ti1": 1.17, "Cl2": -0.75, "Cl3": -0.75, "Cl4": -0.74, "H5": -0.72}, "work_function_eV": {"clean": 4.29, "with_it": 4.61}, "d_band_centre_of_the_bonded_atoms_when_clean_eV": 1.13, "largest_move_of_a_slab_atom_Å": 0.22, "wavenumbers_cm-1": "399i 61 63 81 90 122 136 150 170 178 280 293 326 808 1304", "structure_Å": "Ti1 0.00 0.00 1.41; Cl2 -1.66 1.44 2.40; Cl3 2.04 0.68 2.48; Cl4 -1.11 -1.83 2.41; H5 0.75 2.12 0.54; Ti(s) 0.01 -0.26 -1.25; Al(s) 2.13 -1.67 -0.05; Al(s) -2.00 -1.68 0.10; Al(s) 2.29 1.12 0.12; Al(s) -2.13 1.18 0.08; Ti(s) 0.11 2.47 -1.17"}}, "doubts": ["Some of these results are doubtful; see the notes after them."], "notes_on_the_results": {"doubts": ["TiCl3* has a moment, but r²SCAN+rVV10 would make the whole slab a magnet. So that method ran without spin, and its energy includes rev-vdW-DF2's change with spin, of -0.01 eV.", "TiCl3* has a moment in RPBE that differs from rev-vdW-DF2's by over 2 μB, so that energy may include the slab's own magnetism."]}, "run_times": ["a search for a fragment's poses with the learned potential PET-MAD (89 atoms): 474 s on 16 vCPUs (AMD EPYC).", "a search for a step's saddles with the learned potential PET-MAD (89 atoms): 979 s on 16 vCPUs (AMD EPYC).", "rev-vdW-DF2 search for a saddle and its ends in our DFT code, with the learned potential PET-MAD choosing the steps, 2 runs (89 atoms): 846 to 1,323 s each on 16 vCPUs (AMD EPYC, Intel Xeon).", "rev-vdW-DF2 relaxation of a slab in our DFT code (84 atoms): 24 s on 16 vCPUs (AMD EPYC).", "rev-vdW-DF2 single point on a slab in our DFT code, with a search for lower electronic states, 3 runs (84 to 89 atoms): 22 to 479 s each on 16 vCPUs (AMD EPYC, Intel Xeon).", "r²SCAN+rVV10 single point on a slab in our DFT code, with a search for lower electronic states, 2 runs (84 to 89 atoms): 85 to 118 s each on 16 vCPUs (AMD EPYC).", "optB88-vdW single point on a slab in our DFT code, with a search for lower electronic states, 2 runs (84 to 89 atoms): 35 to 43 s each on 16 vCPUs (AMD EPYC).", "RPBE single point on a slab in our DFT code, with a search for lower electronic states, 2 runs (84 to 89 atoms): 26 to 75 s each on 16 vCPUs (AMD EPYC, Intel Xeon).", "searches for saddles and their ends with a learned potential, and not DFT (89 atoms): 21 s on one shared H100.", "rev-vdW-DF2 force constants of an adsorbate by finite differences in our DFT code (89 atoms): 569 s on 16 vCPUs (Intel Xeon)."]}